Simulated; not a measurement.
{"formula": "BaSrBiSbO6", "space_group": "R3", "property": "Raman spectrum", "method": {"name": "harmonic modes at Γ, from force constants, Born charges and Raman tensors by perturbation theory in r²SCAN, with Placzek's formula for a powder's areas at 532 nm and 300 K, off resonance", "program": "The DFT code, with our own scripts for the modes, their symmetries and their areas", "known_error": "In our tests on 40 insulators, half of 110 measured Raman lines were met within 1.4%, and nine in ten within 7%; the line of largest area was the one that is measured strongest in 8 of 10 crystals (whose spectra we took from memory), and no efficiency was set against a measured one."}, "notes": ["Strongest means of largest area. Widths aren't calculated, and a narrow line may stand taller.", "Only a few kinds of bond are examined in naming a mode's motion, so it may also stretch others.", "Polar modes are given at their transverse frequencies, with only the Raman area that is scattered within about 15 cm⁻¹ of those. Their longitudinal and oblique waves scatter at other frequencies, and are left out of the lines, the total and the shares.", "The vibrations are calculated without spin–orbit coupling, which can shift them with such heavy atoms.", "Stability away from Γ wasn't calculated.", "The remaining notes are on the crystal's structure and ground state.", "With spin–orbit coupling a gap in r²SCAN is usually too narrow, so it needn't be nearer the real one than the gap without."], "structure": {"cell": {"a": 6.05, "c": 14.47}, "sites": [["Ba", "3a", 0, 0, 0], ["Sr", "3a", 0, 0, 0.4884], ["Bi", "3a", 0, 0, 0.7485], ["Sb", "3a", 0, 0, 0.2491], ["O", "9b", 0.0333, 0.5758, 0.9984], ["O", "9b", 0.1036, 0.3654, 0.8382]], "relaxed_in": "r²SCAN", "starting_structure": "a calculated one from the Materials Project"}, "values": {"lines_allowed_by_symmetry": 18, "strongest_line_cm-1": 680, "strongest_line_percent_of_area": 51, "strongest_line_efficiency_1e-9_per_cm_per_sr": 850, "total_efficiency_1e-9_per_cm_per_sr": 1700, "lines": [{"frequency_cm-1": 56, "symmetry": "E", "area_percent_of_strongest": 38, "kinetic_energy_and_motion": "O 78%, Sr 16%; turns SbO₆ groups"}, {"frequency_cm-1": 91, "symmetry": "A", "area_percent_of_strongest": 2, "kinetic_energy_and_motion": "Sr 82%"}, {"frequency_cm-1": 104, "symmetry": "A", "area_percent_of_strongest": "<1", "kinetic_energy_and_motion": "Ba 77%"}, {"frequency_cm-1": 122, "symmetry": "E", "area_percent_of_strongest": 1, "kinetic_energy_and_motion": "Ba 53%, Bi 34%"}, {"frequency_cm-1": 140, "symmetry": "A", "area_percent_of_strongest": 2, "kinetic_energy_and_motion": "Bi 53%, O 36%"}, {"frequency_cm-1": 145, "symmetry": "E", "area_percent_of_strongest": 5, "kinetic_energy_and_motion": "O 32%, Bi 21%, Sr 19%"}, {"frequency_cm-1": 150, "symmetry": "E", "area_percent_of_strongest": 6, "kinetic_energy_and_motion": "Sr 42%, O 39%"}, {"frequency_cm-1": 221, "symmetry": "A", "area_percent_of_strongest": 4, "kinetic_energy_and_motion": "O 100%; turns SbO₆ groups"}, {"frequency_cm-1": 223, "symmetry": "E", "area_percent_of_strongest": 1, "kinetic_energy_and_motion": "O 83%; bends SbO₆ groups"}, {"frequency_cm-1": 281, "symmetry": "A", "area_percent_of_strongest": "<1", "kinetic_energy_and_motion": "O 99%; bends SbO₆ groups"}, {"frequency_cm-1": 302, "symmetry": "A", "area_percent_of_strongest": "<1", "kinetic_energy_and_motion": "Sb 57%, O 40%; bends SbO₆ groups"}, {"frequency_cm-1": 322, "symmetry": "E", "area_percent_of_strongest": "<1", "kinetic_energy_and_motion": "O 57%, Sb 41%; bends SbO₆ groups"}, {"frequency_cm-1": 339, "symmetry": "A", "area_percent_of_strongest": 3, "kinetic_energy_and_motion": "O 98%; bends SbO₆ groups"}, {"frequency_cm-1": 373, "symmetry": "E", "area_percent_of_strongest": 19, "kinetic_energy_and_motion": "O 100%; bends SbO₆ groups"}, {"frequency_cm-1": 510, "symmetry": "A", "area_percent_of_strongest": "<1", "kinetic_energy_and_motion": "O 94%; stretches Sb–O antisymmetrically"}, {"frequency_cm-1": 510, "symmetry": "E", "area_percent_of_strongest": 2, "kinetic_energy_and_motion": "O 96%; stretches Sb–O antisymmetrically"}, {"frequency_cm-1": 528, "symmetry": "E", "area_percent_of_strongest": 10, "kinetic_energy_and_motion": "O 98%; stretches Sb–O antisymmetrically"}, {"frequency_cm-1": 680, "symmetry": "A", "area_percent_of_strongest": 100, "kinetic_energy_and_motion": "O 100%; stretches Sb–O symmetrically"}], "optical_modes_by_where_symmetry_allows_them": {"Raman and infrared": "9A + 9E"}, "mean_electronic_permittivity": 4.76}, "ground_state": {"method": "r²SCAN", "program": "dft", "energy_above_hull_meV_per_atom": 21, "magnetic_order": "none"}, "notes_on_the_results": {"notes": ["In the vibration at 680 cm⁻¹, with the largest move of an atom taken as 0.1 Å, the first-order changes of length include +0.09 to +0.10 Å for Sb–O (2.00 to 2.01 Å long), −0.10 to −0.09 Å for Bi–O (2.30 to 2.36 Å long), −0.02 to 0.00 Å for Sr–O (2.56 to 2.78 Å long, and changing most at 2.56) and −0.02 to 0.00 Å for Ba–O (2.67 to 3.06 Å long, and changing most at 2.67).", "For the three strongest lines, the sites with at least 15% of the kinetic energy are: O1 (53%) and O2 (47%) in the A line at 680 cm⁻¹; O1 (53%), O2 (24%) and Sr (16%) in the E line at 56 cm⁻¹; O1 (50%) and O2 (50%) in the E line at 373 cm⁻¹. An element's sites are numbered in the structure's order.", "The remaining notes are on the crystal's structure and ground state.", "Without spin–orbit coupling, a wide gap in r²SCAN of an oxide of Bi is typically within about 10% of the measured edge of absorption."]}, "run_times": {"this_property": ["r²SCAN DFPT Γ-point phonons, permittivity and Born charges with their ground state (10 atoms, 4×4×4 k-mesh, further k-points of its own for the field's response): 22 s on 16 vCPUs (AMD EPYC).", "r²SCAN DFPT Raman tensors and χ⁽²⁾ with their ground state (10 atoms, 3×3×3 k-mesh, 6×6×6 k-mesh for the density and further k-points of its own for the field's response): 57 s on 16 vCPUs (AMD EPYC).", "Together these used 21 vCPU-minutes."]}}